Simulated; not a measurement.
{"material": "amorphous SiO₂/largely crystalline HfO₂ with an oxide layer of 50% W and 50% Zr", "family": "dipole layers between amorphous silica and largely crystalline hafnia", "design": {"dopant": "W", "codopant": "Zr", "share": 50}, "added_cations_1e14_per_cm2": {"W": 3.63, "Zr": 3.63}, "method": "Learned potentials made this structure. NEP89 quenched the two films, and PET-MAD relaxed them, and then, with every mass set to 25 u, melted the middle of the stack at 5000 K, held it at 3200 K for 4.5 ps, cooled it to 1400 K in 9 ps and then to 100 K, and relaxed it. r²SCAN at 500 eV (PAW, Γ point, dipole correction) then relaxed it for up to 12 steps, towards 0.12 eV/Å. Atoms tagged 0 stayed where the potentials put them, and those tagged 2 moved as one body. The undoped stacks' and crystalline oxides' values were calculated beforehand in the DFT code, with the same PAW files. A threshold shift is the vacuum step of a blank, which is the same stack with a layer of HfO₂, less this stack's.", "check_against_measurements": "This method missed its check: for six elements, differences between mean shifts were 0.32 V off, where 0.25 was allowed and predicting no change gives 0.44. That supports a large change's direction, and not its size. The other quantities are unchecked. No measured shift was compared for W. No measured shift was compared for Zr.", "limits": "There is no silicon channel, gate metal or fixed charge, and the layer was put at the interface by hand. The potentials have no explicit long-range electrostatics. PET-MAD's energies favour large dipoles more than r²SCAN's do, so it probably exaggerates differences between layers. The slab's free faces can set its gap. The melt's height is fixed by an assumed volume for each oxide, which the added thickness mostly repeats.", "note": "This is one small glass. Its step scatters from glass to glass by 0.6 to 1.2 V, depending on the layer, so only the mean of many is a prediction. A state's shares are as the DFT code divides it among the atoms, and another division would give other shares.", "zero_of_the_shifts": "The blank only adds HfO₂ to HfO₂, which should shift nothing, yet its vacuum step lies 0.26 ± 0.05 V from that of the stack with no layer, for an unknown cause. So the zero of these shifts is unsure by about that much, and those from the blank were mostly more negative than the measured ones. This layer's mean shift is negative from the blank and positive from the stack with no layer, so the calculation doesn't show which way it moves a threshold.", "threshold_shift_of_all_cells_V": {"mean": -0.053, "standard_error": 0.065, "cells": 128, "mean_from_the_stack_with_no_layer": 0.211}, "r2SCAN": {"vacuum_step_hafnia_less_silica_eV": -2.193, "slab_gap_eV": 2.985, "highest_filled_state_shares": {"Si": 0.0, "O": 0.95, "Hf": 0.03, "W": 0.01, "Zr": 0.01}, "lowest_empty_state_shares": {"Si": 0.0, "O": 0.37, "Hf": 0.06, "W": 0.56, "Zr": 0.01}, "threshold_shift_V": 0.051, "largest_force_left_eV_per_angstrom": 0.475, "dopants": {"W": {"effective_coordination_number": 4.88, "oxygen_bond_angstrom": 1.851, "share_of_its_oxygens_on_Si": 0.05, "share_of_its_oxygens_on_Hf": 0.47}, "Zr": {"effective_coordination_number": 5.42, "oxygen_bond_angstrom": 2.069, "share_of_its_oxygens_on_Si": 0.22, "share_of_its_oxygens_on_Hf": 0.61}}, "Si_O_Si_bridges": 44, "oxygens_on_one_Si": 8, "O_O_bonds": 0}, "structure_from_the_learned_potentials": {"cell_angstrom": [10.5, 10.5, 30.0], "elements": "Si Si O O O Si O Si Si O O Si O O Si O O O O O O Si O O Si Si Si Si O O O Si O O O O Si O Si O O O O O Si O O O Si O O Si O Si O O Si O O O Si O Si O O O O O Si O Si O Hf O Hf O O O O O O O O O Hf Hf Hf Hf O O O O O O O Hf Hf Hf O O O O O Hf Hf O O O O Hf O Hf O O O Hf O Hf Hf O Hf O O Hf O O O O Hf Hf Hf O Hf O O O O O Hf O Hf O O O O O O O O O O O O O W Zr W O O W O W Zr O Zr Zr O O O O O O", "tags": "1101001110111000010010110100001001100010000000110111110001011111001110111111111111212121212221121122212222212222121221221212122121211121211112221111111111111111111111111111", "positions_angstrom": [[9.651, 6.171, 11.929], [5.783, 7.568, 9.563], [6.332, 1.3, 5.214], [3.54, 4.633, 12.086], [5.314, 8.679, 8.421], [4.929, 1.329, 6.068], [4.414, 2.568, 10.711], [7.58, 4.093, 10.519], [0.611, 6.946, 17.097], [9.841, 3.925, 6.941], [6.042, 4.651, 10.777], [9.545, 0.685, 12.093], [1.377, 3.234, 11.487], [1.359, 10.039, 5.46], [8.41, 9.022, 7.408], [3.289, 8.158, 5.641], [5.456, 6.79, 6.437], [8.668, 4.958, 11.397], [3.045, 9.826, 7.654], [9.927, 9.384, 6.979], [4.482, 6.71, 10.02], [8.284, 3.799, 7.403], [2.14, 1.22, 10.035], [0.381, 0.454, 12.955], [10.483, 0.13, 6.106], [9.039, 7.396, 14.86], [7.74, 1.018, 5.988], [6.879, 6.454, 7.132], [4.402, 2.863, 6.148], [0.426, 1.409, 6.976], [10.035, 1.436, 10.744], [3.821, 6.833, 6.42], [3.861, 0.31, 5.377], [3.773, 7.701, 15.633], [8.556, 3.709, 14.791], [8.003, 7.577, 6.803], [0.567, 2.962, 7.367], [3.082, 6.84, 7.898], [0.888, 2.185, 10.324], [7.867, 2.301, 6.975], [8.279, 9.181, 9.0], [9.19, 0.723, 5.235], [6.716, 6.516, 8.751], [3.444, 5.372, 5.793], [4.472, 10.071, 8.427], [1.948, 3.514, 6.793], [6.269, 0.703, 12.888], [4.334, 0.009, 9.994], [2.856, 9.693, 6.023], [9.36, 6.662, 13.451], [7.444, 2.541, 11.01], [3.472, 5.826, 9.087], [6.715, 8.185, 10.747], [7.007, 2.07, 12.505], [8.104, 3.951, 8.994], [0.556, 2.949, 8.985], [3.469, 4.04, 6.743], [10.366, 7.673, 15.838], [7.447, 10.14, 6.77], [8.213, 8.76, 14.617], [4.921, 3.804, 11.654], [3.195, 1.044, 12.401], [1.979, 4.765, 11.468], [0.724, 5.69, 11.969], [3.98, 4.497, 8.248], [5.157, 0.792, 7.601], [2.23, 5.339, 9.97], [8.684, 9.881, 11.582], [3.56, 1.182, 10.835], [7.414, 4.981, 6.707], [8.289, 8.664, 10.567], [9.31, 7.429, 10.913], [7.443, 6.127, 20.719], [0.935, 5.407, 16.548], [7.219, 6.384, 17.481], [7.593, 7.518, 19.224], [9.453, 7.699, 21.097], [9.256, 5.139, 20.9], [10.23, 7.19, 18.511], [0.228, 1.827, 15.278], [7.744, 4.942, 18.889], [3.971, 2.918, 19.509], [2.322, 9.399, 24.777], [7.589, 2.432, 19.229], [2.32, 2.714, 23.252], [4.14, 1.074, 16.786], [5.819, 7.963, 23.258], [0.514, 6.29, 20.656], [4.07, 6.56, 22.772], [5.872, 2.426, 21.084], [9.322, 9.395, 24.782], [7.57, 9.082, 22.965], [2.319, 1.338, 24.724], [9.338, 2.394, 21.104], [9.313, 3.065, 17.375], [4.072, 0.049, 24.349], [4.064, 6.655, 17.338], [5.866, 8.961, 19.4], [2.32, 6.589, 24.727], [0.57, 9.082, 22.962], [0.573, 6.561, 22.771], [7.829, 1.04, 15.646], [0.57, 3.832, 22.959], [5.82, 2.715, 23.252], [7.571, 0.048, 24.35], [2.318, 4.147, 24.778], [7.569, 6.562, 22.771], [5.412, 2.405, 17.476], [4.069, 1.311, 22.768], [7.571, 5.298, 24.351], [0.573, 1.31, 22.766], [9.321, 2.714, 23.252], [0.477, 9.872, 19.157], [5.822, 4.143, 24.781], [0.642, 4.823, 19.215], [4.07, 5.298, 24.353], [7.572, 1.31, 22.767], [9.252, 8.928, 19.515], [0.571, 5.298, 24.35], [9.321, 6.585, 24.725], [0.614, 0.902, 20.701], [4.071, 3.833, 22.964], [5.606, 5.232, 17.523], [9.321, 7.964, 23.256], [5.799, 7.669, 21.08], [4.074, 9.085, 22.96], [9.32, 1.334, 24.72], [2.163, 7.564, 21.003], [2.322, 7.965, 23.255], [4.207, 1.163, 20.658], [0.571, 0.049, 24.348], [2.044, 7.604, 17.556], [5.926, 3.6, 18.933], [2.219, 3.368, 17.682], [5.82, 9.392, 24.786], [8.557, 1.635, 13.031], [9.321, 4.145, 24.779], [9.307, 10.39, 20.958], [7.554, 1.041, 20.677], [3.087, 2.344, 15.556], [3.903, 6.378, 20.638], [5.822, 1.333, 24.719], [7.571, 3.833, 22.962], [5.818, 6.584, 24.727], [2.684, 10.297, 14.698], [2.28, 4.977, 21.024], [0.695, 2.397, 19.349], [5.291, 8.856, 13.549], [5.243, 10.34, 15.774], [2.446, 0.174, 17.4], [7.607, 10.058, 19.089], [2.684, 7.977, 13.05], [5.828, 10.376, 20.938], [4.04, 7.852, 19.159], [2.21, 3.696, 19.552], [1.859, 1.463, 13.862], [2.166, 4.068, 15.899], [5.669, 5.173, 20.473], [8.14, 6.414, 15.8], [9.07, 2.369, 15.721], [2.483, 10.475, 20.609], [3.628, 8.788, 14.213], [6.744, 10.117, 14.485], [3.525, 5.161, 15.86], [9.363, 3.584, 19.403], [2.473, 9.394, 18.784], [2.283, 2.434, 21.125], [5.854, 3.221, 12.899], [1.602, 3.767, 14.237], [4.487, 10.47, 18.835], [3.313, 5.365, 18.899], [5.82, 7.826, 17.441]]}, "structure_after_r2SCAN": {"cell_angstrom": [10.5, 10.5, 30.0], "elements": "Si Si O O O Si O Si Si O O Si O O Si O O O O O O Si O O Si Si Si Si O O O Si O O O O Si O Si O O O O O Si O O O Si O O Si O Si O O Si O O O Si O Si O O O O O Si O Si O Hf O Hf O O O O O O O O O Hf Hf Hf Hf O O O O O O O Hf Hf Hf O O O O O Hf Hf O O O O Hf O Hf O O O Hf O Hf Hf O Hf O O Hf O O O O Hf Hf Hf O Hf O O O O O Hf O Hf O O O O O O O O O O O O O W Zr W O O W O W Zr O Zr Zr O O O O O O", "tags": "1101001110111000010010110100001001100010000000110111110001011111001110111111111111212121212221121122212222212222121221221212122121211121211112221111111111111111111111111111", "positions_angstrom": [[9.532, 5.996, 11.896], [5.752, 7.552, 9.545], [6.332, 1.3, 5.214], [3.487, 4.59, 12.061], [5.314, 8.679, 8.421], [4.929, 1.329, 6.068], [4.26, 2.494, 10.701], [7.499, 3.94, 10.492], [0.07, 6.121, 17.014], [9.841, 3.925, 6.941], [5.97, 4.511, 10.755], [9.42, 0.602, 12.093], [1.402, 3.194, 11.388], [1.359, 10.039, 5.46], [8.41, 9.022, 7.408], [3.289, 8.158, 5.641], [5.456, 6.79, 6.437], [8.588, 4.768, 11.378], [3.045, 9.826, 7.654], [9.927, 9.384, 6.979], [4.474, 6.682, 10.026], [8.284, 3.799, 7.403], [2.039, 1.091, 10.022], [0.149, 0.175, 13.027], [10.483, 0.13, 6.106], [8.639, 6.927, 14.823], [7.74, 1.018, 5.988], [6.879, 6.454, 7.132], [4.402, 2.863, 6.148], [0.426, 1.409, 6.976], [10.012, 1.416, 10.829], [3.821, 6.833, 6.42], [3.861, 0.31, 5.377], [3.424, 6.992, 15.488], [7.807, 3.343, 14.954], [8.003, 7.577, 6.803], [0.567, 2.962, 7.367], [3.082, 6.84, 7.898], [0.847, 2.138, 10.301], [7.867, 2.301, 6.975], [8.279, 9.181, 9.0], [9.19, 0.723, 5.235], [6.716, 6.516, 8.751], [3.444, 5.372, 5.793], [4.472, 10.071, 8.427], [1.948, 3.514, 6.793], [6.172, 0.478, 12.817], [4.316, -0.044, 9.991], [2.856, 9.693, 6.023], [9.145, 6.274, 13.444], [7.326, 2.372, 10.963], [3.459, 5.821, 9.08], [6.664, 8.164, 10.742], [6.859, 1.888, 12.459], [8.104, 3.951, 8.994], [0.556, 2.949, 8.985], [3.469, 4.04, 6.743], [9.896, 7.074, 15.887], [7.447, 10.14, 6.77], [7.931, 8.334, 14.501], [4.824, 3.708, 11.632], [3.153, 0.781, 12.344], [1.933, 4.732, 11.42], [0.617, 5.57, 11.929], [3.98, 4.497, 8.248], [5.157, 0.792, 7.601], [2.199, 5.367, 9.955], [8.583, 9.822, 11.549], [3.472, 1.082, 10.787], [7.414, 4.981, 6.707], [8.236, 8.592, 10.543], [9.198, 7.322, 10.957], [6.868, 5.231, 20.563], [0.228, 4.602, 16.369], [6.678, 5.547, 17.303], [7.041, 6.636, 19.069], [8.827, 6.754, 20.971], [8.653, 4.207, 20.8], [9.74, 6.306, 18.458], [-0.055, 1.88, 15.308], [7.181, 4.093, 18.734], [3.388, 2.031, 19.39], [1.713, 8.395, 24.654], [6.964, 1.586, 19.154], [1.711, 1.711, 23.128], [3.635, 0.135, 16.637], [5.21, 6.96, 23.134], [-0.074, 5.379, 20.532], [3.461, 5.556, 22.648], [5.259, 1.46, 21.005], [8.712, 8.391, 24.658], [6.96, 8.078, 22.841], [1.71, 0.334, 24.601], [8.739, 1.428, 20.989], [8.683, 2.296, 17.318], [3.463, -0.955, 24.226], [3.519, 5.836, 17.208], [5.298, 8.054, 19.272], [1.711, 5.585, 24.603], [-0.039, 8.078, 22.838], [-0.036, 5.557, 22.647], [7.595, 0.478, 15.423], [-0.039, 2.828, 22.835], [5.211, 1.711, 23.128], [6.962, -0.956, 24.227], [1.709, 3.143, 24.655], [6.959, 5.558, 22.648], [4.831, 1.525, 17.34], [3.46, 0.307, 22.644], [6.962, 4.294, 24.227], [-0.036, 0.306, 22.642], [8.711, 1.71, 23.128], [-0.106, 8.993, 19.014], [5.212, 3.139, 24.657], [0.046, 3.922, 19.117], [3.461, 4.295, 24.229], [6.962, 0.306, 22.644], [8.676, 8.039, 19.402], [-0.038, 4.294, 24.226], [8.712, 5.581, 24.601], [0.024, -0.025, 20.56], [3.462, 2.829, 22.84], [5.064, 4.383, 17.321], [8.711, 6.96, 23.132], [5.237, 6.73, 20.948], [3.464, 8.081, 22.837], [8.711, 0.33, 24.597], [1.562, 6.621, 20.899], [1.712, 6.961, 23.131], [3.617, 0.249, 20.523], [-0.038, -0.955, 24.224], [1.541, 6.698, 17.412], [5.328, 2.77, 18.727], [1.603, 2.548, 17.571], [5.211, 8.389, 24.662], [8.435, 1.57, 13.035], [8.712, 3.141, 24.655], [8.717, 9.447, 20.851], [6.95, 0.129, 20.546], [2.624, 1.6, 15.571], [3.329, 5.464, 20.501], [5.212, 0.329, 24.595], [6.962, 2.829, 22.838], [5.208, 5.58, 24.603], [2.604, 9.717, 14.574], [1.716, 4.039, 20.896], [0.095, 1.491, 19.223], [5.087, 8.281, 13.369], [4.998, 9.622, 15.653], [1.897, -0.777, 17.179], [7.031, 9.177, 18.973], [2.481, 7.452, 12.89], [5.218, 9.441, 20.802], [3.458, 6.996, 19.071], [1.622, 2.785, 19.421], [1.804, 0.966, 13.744], [1.504, 3.258, 15.768], [5.094, 4.259, 20.328], [7.608, 6.002, 15.674], [8.62, 1.952, 15.574], [1.902, 9.552, 20.446], [3.45, 8.141, 14.103], [6.441, 9.624, 14.285], [2.822, 4.42, 15.898], [8.76, 2.699, 19.343], [1.896, 8.515, 18.623], [1.685, 1.482, 20.994], [5.721, 3.034, 12.855], [1.582, 3.109, 13.97], [3.918, 9.598, 18.662], [2.776, 4.496, 18.779], [5.277, 6.968, 17.36]]}, "run_times": ["melt and quench of 2 cells with the learned potential PET-MAD, 64 runs (172 atoms): 2,809 to 6,011 s each on 4 vCPUs (AMD EPYC, Intel Xeon).", "r²SCAN relaxation, 128 runs (172 atoms): 131 to 934 s each on 16 vCPUs (AMD EPYC, Intel Xeon).", "HSE06 single point, 4 runs (172 atoms): 763 to 1,164 s each on 16 vCPUs (Intel Xeon)."]}